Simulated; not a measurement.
{"formula": "LaNiBN", "space_group": "P4/nmm", "property": "vacancy", "of": {"defect": "Ni vacancy", "charge": 0}, "method": {"name": "r²SCAN supercell, relaxed in a fixed cell", "program": "dft", "known_error": "In 25 pure metals the vacancy's energy was 0.3 eV from the measured one on average and up to 1.1 eV off; no alloy or metallic compound was checked, and of magnetic compounds only two oxides, whose O vacancies were 0.3 and 0.9 eV too high."}, "notes": ["It is in a supercell of 64 atoms that repeats every 10.5 Å.", "In the compound the chemical potential of Ni is at most its element's, and wherever it is lower, the vacancy costs less by as much."], "caution": "Some of these results are doubtful; see the notes after them.", "structure": {"origin_choice": 2, "cell": {"a": 3.736, "c": 7.437}, "sites": [["La", "2c", 0.25, 0.25, 0.3231], ["Ni", "2a", 0.75, 0.25, 0], ["B", "2c", 0.25, 0.25, 0.8589], ["N", "2c", 0.25, 0.25, 0.6645]], "relaxed_in": "r²SCAN", "starting_structure": "a calculated one from the Materials Project"}, "values": {"formation_energy_with_its_atom_put_in_its_element_eV": 1.41, "the_same_with_no_atom_moved_eV": 2.11, "element_as": "ferromagnetic fcc Ni (space group Fm-3m)", "change_of_net_moment_muB": 0.0}, "ground_state": {"method": "r²SCAN", "program": "dft", "energy_above_hull_meV_per_atom": 4, "magnetic_order": "none"}, "notes_on_the_results": {"notes": ["The energy with no atom moved is rough, since it adds the gain by relaxing as found on the relaxation's coarser k-points.", "Relaxing moves the nearest atoms: 4 B by 0.05 Å outwards.", "The final run's finer k-points raised the vacancy's energy by 0.10 eV, which is included. A learned potential (PET-OMat) gave DFT its first guess, and found no other low minimum by pushing the atoms around this vacancy."]}, "run_times": {"this_property": ["The learned potential PET-OMat, relaxations of a supercell with a vacancy (63 atoms, 1 defect position): 44 s on 16 vCPUs (AMD EPYC).", "r²SCAN relaxation in a fixed cell, 2 runs (3×3×3 k-mesh): 46 s (64 atoms, 8 steps) and 48 s (63 atoms, 7 steps) on 16 vCPUs (AMD EPYC).", "r²SCAN single point, 4 runs (63 atoms): from 20 s (3×3×3 k-mesh) to 84 s (192 k-points) on 16 vCPUs (AMD EPYC), summing to 3.4 min.", "r²SCAN single point, 2 runs (8 atoms): 7 s (216 k-points) and 18 s (1,536 k-points) on 4 vCPUs.", "Together these used 92 vCPU-minutes.", "Its runs, timed or not, include those on the perfect crystal, but not any shared ones behind its element's energy."]}}